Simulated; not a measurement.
{"formula": "Sr2RhCu3", "space_group": "Fmmm", "property": "plasma frequency and Fermi velocity", "method": {"name": "r²SCAN", "program": "The DFT code and BoltzTraP2 26.3.1", "known_error": "In our tests on 28 metals, its plasma frequencies missed the measured ones by 13% in the median and were mostly too high, most of all in the magnets Fe and FeSn, at 1.7 and 2.6 times the measured."}, "notes": ["BoltzTraP2 interpolated the bands from 320 irreducible k-points. The sums over the Fermi surface are at 300 K, without spin–orbit coupling. The plasma frequency is Drude's, unscreened. All electrons are taken to have one mean free path λ, which isn't calculated. Correlations that make electrons heavier are left out."], "values": {"plasma_frequency_eV": 3.82, "rms_fermi_velocity_1e5_m_per_s": 5.49, "resistivity_times_mean_free_path_1e-16_ohm_m2": 19.5, "lowest_plasma_frequency_eV": 3.19, "highest_plasma_frequency_eV": 4.2, "resistivity_times_mean_free_path_along_best_axis_1e-16_ohm_m2": 15.4, "resistivity_times_mean_free_path_along_worst_axis_1e-16_ohm_m2": 32.7}, "structure": {"cell": {"a": 8.373, "b": 8.654, "c": 14.497}, "sites": [["Sr", "8f", 0.25, 0.25, 0.25], ["Sr", "8h", 0, 0.2458, 0], ["Rh", "8i", 0, 0, 0.1654], ["Cu", "8i", 0, 0, 0.3335], ["Cu", "16n", 0.2474, 0, 0.4172]], "relaxed_in": "r²SCAN", "starting_structure": "a calculated one from the Alexandria database"}, "ground_state": {"method": "r²SCAN", "program": "dft", "energy_above_hull_meV_per_atom": 66, "magnetic_order": "none"}, "notes_on_the_results": {"notes": ["The plasma frequency is 4.20 eV along a, 4.00 along c and 3.19 along b, with a root mean square of 3.82. On their own k-mesh, these sums have 0.41 states per eV and atom at the Fermi level.", "The resistivity times λ is 15.4 × 10⁻¹⁶ Ω m² along a, 17.1 along c and 32.7 along b, with a harmonic mean of 19.5."]}, "run_times": {"this_property": ["r²SCAN single point with band energies, 5 runs (12 atoms, 192 k-points): from 25 s (bands at 152 k-points) to 77 s (bands at 320 k-points) on 16 vCPUs (Intel Xeon), summing to 3.9 min.", "BoltzTraP2, band interpolation and Boltzmann transport, 3 runs (12 atoms, 5 bands): from 4 s (62 irreducible k-points) to 4 s (320 irreducible k-points) on 4 vCPUs (AMD EPYC), summing to 12 s.", "Together these used 63 vCPU-minutes."]}}